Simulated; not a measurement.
{"formula": "Li4RhF7", "space_group": "F-43m", "property": "orbital make-up of the electronic states", "method": {"name": "r²SCAN, with Löwdin's projections of the states", "program": "our DFT code", "known_error": "In our tests on 61 crystals, our DFT code and VASP agreed within 0.05 eV on a centre and 1 point on a share nine times in ten, but another choice of orbitals often changes a share by 10 to 60% of itself, and typically moves a centre by 0.1 eV, or by 0.3 for an early metal's d and 0.7 for a metal's p."}, "notes": ["Our DFT code projects the states on free atoms' orbitals, made orthogonal by Löwdin's method, and our own script averages over energy, so counts and shares are approximate.", "A shell's centre is the mean energy of the middle 80% of its filled states, over all its element's atoms, and its marks are the means around their 10% and 90% points. Its count includes its share of the bonds, so a formally empty shell has one too.", "What a shell has below the lowest energy that is counted, as in the 2s bands of N, O and F, is left out, so its count can be short.", "Energies are from the valence-band top, and states are counted down to −12 eV. A shell may have gaps between its marks, so its centre is a mean and needn't be a level. Weight in a distant band can pull a mark far out, and the centre too.", "The shares of the highest filled and the lowest empty state are means over any states that are degenerate with them. Those within 0.3 eV can differ, since a flatter band nearby can outweigh that state.", "The rest of the states lies in shells that aren't named, such as most elements' outer s, or in no orbital, as between the atoms. Most metals' empty p shells aren't projected on, so their neighbours' counts and shares take in part of that weight.", "The remaining notes are on the crystal's structure and ground state.", "In our tests on compounds of Rh, Ir, Pd, Pt or Au with oxygen or a halogen, the gap in r²SCAN was typically 30 to 50% narrower than HSE06's, which may itself be too wide."], "values": {"filled_shells": {"Rh 4d": {"electrons_per_atom": 7.0, "centre_eV": -1.67, "lower_mark_eV": -5.8, "upper_mark_eV": 0.0}, "F 2p": {"electrons_per_atom": 5.7, "centre_eV": -4.03, "lower_mark_eV": -5.5, "upper_mark_eV": -2.9}}, "shares_within_0.3_eV_of_the_valence_band_top_percent": {"Rh 4d": 76, "F 2p": 23, "the rest": 1}, "shares_within_0.3_eV_of_the_conduction_band_bottom_percent": {"Rh 4d": 67, "F 2p": 23, "the rest": 9}, "shares_of_the_highest_filled_state_percent": {"Rh 4d": 74, "F 2p": 25, "the rest": 1}, "shares_of_the_lowest_empty_state_percent": {"Rh 4d": 67, "F 2p": 20, "the rest": 13}}, "structure": {"cell": {"a": 8.324}, "sites": [["Li", "16e", 0.3729, 0.3729, 0.3729], ["Rh", "4a", 0, 0, 0], ["F", "4c", 0.25, 0.25, 0.25], ["F", "24f", 0.2399, 0, 0]], "relaxed_in": "r²SCAN", "starting_structure": "a calculated one, made by putting other elements into a structure from the Materials Project or the Crystallography Open Database and relaxing it with the learned potential PET-OMat"}, "ground_state": {"method": "r²SCAN", "program": "our DFT code", "energy_above_hull_meV_per_atom": 36, "magnetic_order": "none"}, "run_times": {"this_property": ["Our DFT code, r²SCAN single point with density of states (12 atoms, 5×5×5 k-mesh, 12×12×12 k-mesh for the density of states): 6 s on 16 vCPUs (Intel Xeon)."]}}